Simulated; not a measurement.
{"formula": "C18H18Cl2F4N2Pd", "space_group": "P-1", "property": "spin–orbit splittings at the band edges", "method": {"name": "r²SCAN with spin–orbit coupling", "program": "dft", "known_error": "In our tests on 11 semiconductors with no atom heavier than tellurium, r²SCAN's split-off energies were typically 5% under the measured ones (in Carrier and Wei, arXiv:cond-mat/0403409), while its gaps are usually too narrow, and its spin splittings have had only one test against measurement (Sakano et al., arXiv:1205.3005)."}, "notes": ["The bands, and so the gap, were made self-consistent with spin–orbit coupling, with no atom moved.", "The crystal has an inversion, which with time reversal keeps every level twofold, so no band's spins are split.", "Coordinates of k are in the reciprocal axes of the conventional cell.", "The remaining notes are on the crystal's structure and ground state.", "In a crystal of molecules, the gap in r²SCAN+rVV10 was typically 35 to 45% narrower than by G₀W₀ in our tests."], "caution": "Some of these results are doubtful; see the notes after them.", "structure": {"cell": {"a": 7.346, "b": 8.002, "c": 9.126, "alpha": 114.24, "beta": 104.17, "gamma": 95.25}, "sites": [["N", "2i", 0.1862, 0.8327, 0.0194], ["H", "2i", 0.1015, 0.4563, 0.8864], ["H", "2i", 0.1121, 0.0138, 0.2917], ["H", "2i", 0.2435, 0.8986, 0.3985], ["H", "2i", 0.2308, 0.3595, 0.4255], ["H", "2i", 0.3046, 0.9246, 0.8047], ["H", "2i", 0.3652, 0.092, 0.3892], ["H", "2i", 0.3773, 0.6114, 0.1926], ["H", "2i", 0.493, 0.6882, 0.0743], ["H", "2i", 0.449, 0.1772, 0.7026], ["Pd", "1a", 0, 0, 0], ["C", "2i", 0.1495, 0.5122, 0.8092], ["C", "2i", 0.1612, 0.3925, 0.6529], ["C", "2i", 0.2025, 0.7047, 0.8627], ["C", "2i", 0.2465, 0.9686, 0.3186], ["C", "2i", 0.2248, 0.4536, 0.549], ["C", "2i", 0.2832, 0.8418, 0.1617], ["C", "2i", 0.2639, 0.7747, 0.7621], ["C", "2i", 0.2755, 0.646, 0.6095], ["C", "2i", 0.4352, 0.7344, 0.1801], ["Cl", "2i", 0.2539, 0.2513, 0.0941], ["F", "2i", 0.1059, 0.2063, 0.599], ["F", "2i", 0.3392, 0.7107, 0.5117]], "relaxed_in": "r²SCAN+rVV10", "starting_structure": "a measured one from the Crystallography Open Database"}, "values": {"r²SCAN_gap_without_the_coupling_eV": 2.61, "r²SCAN_gap_with_the_coupling_eV": 2.55, "valence_top_at": "near k = (0.17, −0.33, 0.17)", "conduction_bottom_at": "zone-boundary point k = (0, 0, 0.5)", "valence_spin_splitting_meV": 0, "valence_spin_splitting_coefficient_α_eV_Å": 0, "conduction_spin_splitting_meV": 0, "conduction_spin_splitting_coefficient_α_eV_Å": 0}, "ground_state": {"method": "r²SCAN+rVV10", "program": "dft", "energy_above_hull_meV_per_atom": 235, "magnetic_order": "none"}, "notes_on_the_results": {"notes": ["Without the coupling, the valence edge at the zone-boundary point k = (0.5, −0.5, 0) has three levels within 281 meV. With it, the second pair of levels there lies 231 meV lower than the first, and the third 365 meV lower. The closest fit to one threefold level has a split-off energy of 210 meV, with the reverse of the coupling's sign in p orbitals. That doesn't count as a value, since unrelated levels can fit an energy so far under their spread by chance.", "Without the coupling, the conduction edge isn't a threefold level that lies clear of the other bands, so it gets no split-off energy.", "The remaining notes are on the crystal's structure and ground state.", "The crystal's relaxation moved far from the starting structure.", "Its volume ends 8% smaller than in the measured structure from which it began. The calculation leaves out thermal and zero-point expansion."]}, "run_times": {"this_property": ["r²SCAN single point, 2 runs (45 atoms): 9 s (3×3×3 k-mesh) and 22 s (96 k-points) on 16 vCPUs (Intel Xeon).", "r²SCAN single point with band energies, 2 runs (45 atoms, 3×3×3 k-mesh): 21 s (bands at 93 k-points) and 28 s (bands at 29 k-points) on 16 vCPUs (Intel Xeon).", "r²SCAN+SOC single point with band energies (45 atoms, 3×3×3 k-mesh, with a search for the band edges over many further k-points): 42 s on 16 vCPUs (Intel Xeon).", "Together these used 33 vCPU-minutes."]}}